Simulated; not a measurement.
{"formula": "Cs2GeSe4", "space_group": "C2/m", "property": "Seebeck coefficient against doping and temperature", "of": {"carriers": "electrons"}, "method": {"name": "Boltzmann equation at a constant relaxation time, on r²SCAN's bands with spin–orbit coupling and without rVV10", "program": "The DFT code and BoltzTraP2 26.3.1", "known_error": "In our only tests with gaps over 1 eV in r²SCAN, on three oxides and TiCoSb, whose gaps reach 2.2 eV, it fell short of all 14 measured coefficients, typically by a third. Our checks add no k-points between the lines that a note describes, so a value can occasionally be off by several times what they show, above all where many bands cross near an edge, as in a supercell."}, "notes": ["Each mass is that of one parabolic band with as many electrons and the same conductivity or Seebeck coefficient.", "The values without an axis are for grains of all orientations side by side. In so low a symmetry the axes are the conductivity's principal ones, which are found anew at each doping and temperature.", "While one sign of carrier conducts, the coefficient depends on how the relaxation time changes with energy, and not on its length. The second set of values has scattering in proportion to the density of states, which in doped crystals missed measurements by more, nearly always falling short, and sometimes had the wrong sign.", "The highest power factor is sought among the dopings of 10¹⁷ to 10²¹ per cm³ that give the coefficient the carriers' own sign, and leave the Fermi level within 0.5 eV of the gap.", "Doping only moves the Fermi level in the static crystal's bands, which is crude at 10²¹ per cm³. Phonon drag and polarons are left out, and whether the crystal can be so doped or so heated isn't calculated.", "The remaining notes are on the crystal's structure and ground state.", "The gap in r²SCAN+rVV10 is typically 20 to 30% too narrow, by our tests."], "caution": "The crystal's structure or ground state is in some doubt; see the notes after the results.", "structure": {"cell": {"a": 15.293, "b": 7.615, "c": 10.082, "beta": 121.8}, "sites": [["Cs", "4i", 0.0897, 0, 0.3555], ["Cs", "4i", 0.3407, 0, 0.2157], ["Ge", "4i", 0.3415, 0, 0.7966], ["Se", "4i", 0.182, 0, 0.7689], ["Se", "4i", 0.3736, 0, 0.5995], ["Se", "8j", 0.0863, 0.2489, 0.0319]], "relaxed_in": "r²SCAN+rVV10", "starting_structure": "a calculated one from the Materials Project"}, "values": {"net_doping_per_cm3": [1e+18, 1e+19, 1e+20, 1e+21], "seebeck_coefficient_microvolt_per_K": {"300 K": [-599, -401, -206, -27], "600 K": [-658, -460, -261, -69], "900 K": [-698, -499, -301, -110]}, "seebeck_coefficient_with_scattering_by_density_of_states_microvolt_per_K": {"300 K": [-562, -365, -178, -15], "600 K": [-635, -437, -240, -43], "900 K": [-675, -476, -278, -84]}, "seebeck_coefficient_by_axis_microvolt_per_K": {"best conducting": {"300 K": [-606, -408, -213, -31], "600 K": [-664, -465, -267, -72], "900 K": [-702, -504, -305, -113]}, "second": {"300 K": [-579, -381, -185, -3], "600 K": [-634, -435, -237, -45], "900 K": [-674, -475, -277, -86]}, "third": {"300 K": [-586, -388, -195, -29], "600 K": [-657, -458, -262, -83], "900 K": [-704, -506, -309, -125]}}, "conductivity_over_relaxation_time_1e18_per_ohm_m_s": {"300 K": [0.027, 0.27, 2.6, 16], "600 K": [0.02, 0.2, 1.9, 13], "900 K": [0.014, 0.14, 1.3, 9.5]}, "conductivity_over_relaxation_time_by_axis_1e18_per_ohm_m_s": {"best conducting": {"300 K": [0.058, 0.58, 5.6, 38], "600 K": [0.044, 0.44, 4.3, 30], "900 K": [0.032, 0.32, 3.1, 23]}, "second": {"300 K": [0.018, 0.17, 1.6, 6.2], "600 K": [0.011, 0.1, 0.98, 5.1], "900 K": [0.0066, 0.065, 0.62, 3.9]}, "third": {"300 K": [0.006, 0.059, 0.55, 2.9], "600 K": [0.004, 0.04, 0.38, 2.6], "900 K": [0.0029, 0.029, 0.28, 2.1]}}, "undoped_seebeck_coefficient_microvolt_per_K": {"900 K": 259}, "undoped_seebeck_coefficient_with_scattering_by_density_of_states_microvolt_per_K": {"900 K": 513}, "undoped_seebeck_coefficient_by_axis_microvolt_per_K": {"best conducting": {"900 K": 341}, "second": {"900 K": null}, "third": {"900 K": -489}}, "undoped_conductivity_over_relaxation_time_1e18_per_ohm_m_s": {"900 K": 3.8e-05}, "undoped_conductivity_over_relaxation_time_by_axis_1e18_per_ohm_m_s": {"best conducting": {"900 K": 9.6e-05}, "second": {"900 K": 1.2e-05}, "third": {"900 K": 6.3e-06}}, "undoped_carriers_of_each_sign_per_cm3": {"900 K": 1100000000000000.0}, "fermi_level_above_the_conduction_band_bottom_eV": {"300 K": [-0.12, -0.06, 0.0, 0.13], "600 K": [-0.3, -0.18, -0.05, 0.11], "900 K": [-0.5, -0.32, -0.14, 0.07]}, "conductivity_mass_in_electron_masses": {"300 K": [1.0, 1.0, 1.1, 1.8], "600 K": [1.4, 1.4, 1.5, 2.2], "900 K": [2.1, 2.1, 2.1, 3.0]}, "seebeck_mass_in_electron_masses": {"300 K": [2.3, 2.3, 2.2, 0.91], "600 K": [1.8, 1.8, 1.7, 1.2], "900 K": [1.6, 1.6, 1.6, 1.3]}, "highest_power_factor_over_relaxation_time_1e10_W_per_m_K2_s": {"300 K": 11, "600 K": 15, "900 K": 16}, "doping_at_that_power_factor_per_cm3": {"300 K": 1e+20, "600 K": 2e+20, "900 K": 4e+20}, "seebeck_coefficient_at_that_power_factor_microvolt_per_K": {"300 K": -178, "600 K": -189, "900 K": -194}, "gap_of_these_bands_eV": 2.0}, "ground_state": {"method": "r²SCAN+rVV10", "program": "dft", "energy_above_hull_meV_per_atom": 0, "magnetic_order": "none"}, "notes_on_the_results": {"notes": ["The bands have a gap of 2.00 eV, against a gap of 2.04 eV without spin–orbit coupling.", "Within 0.3 eV of their bottom, the conduction bands have minima at Γ (one valley), at a point near k = (0.47, 0, −0.62) (2 valleys), at a point near k = (0.47, 0, −0.35) (2 valleys, 0.17 eV higher) and at a point near k = (0.6, 0, 0.1) (2 valleys, 0.18 eV higher). Here k is in the reciprocal axes of the conventional cell. Valleys with a barrier of under 15 meV between them count as one. Where two bands cross, the interpolation can make the crossing look like a valley.", "The sums count the calculated bands' states within 1.2 eV of the band edges, with BoltzTraP2's limit on the Fermi function's argument (fd._FD_XMAX) set to 60. For the second set, our script finds the mean squared velocity at each energy in bins of 0.005 meV, on up to eight randomly shifted k-meshes.", "BoltzTraP2 interpolated the bands from 404 k-points that symmetry leaves distinct, and misses further points near the edges by about 1 meV. The crystal's lattice planes lie up to 8.6 Å apart, so each k-point near a band edge was put on a line of 16 across the zone, at right angles to those planes. As a check, the sums were repeated with lines of half as many, and with a Fourier series that is smoother from one line to the next, each time with other random shifts. That changes the given tables of Seebeck coefficients and conductivities by 4% or less, with a coefficient's size taken as at least 86 μV/K and at most 500. Any that it changes by over 5%, or doesn't give, is null, as is an axis's coefficient wherever its conductivity is. So is any mass or power factor that rests on one, or itself changes by over 10%, or whose best doping isn't settled.", "The undoped values hang on the gap, and the coefficient above all on the assumption that electrons and holes have the same relaxation time. At 900 K they hold only for a perfect crystal, since a real one's defects can outnumber so few carriers. At 300 and 600 K so few carriers cross the gap that they aren't given.", "The remaining notes are on the crystal's structure and ground state.", "Learned potentials relaxed some other structures of this formula and put them higher, and DFT didn't calculate them, so one may still be lower."]}, "run_times": {"this_property": ["r²SCAN single point (14 atoms, 24 k-points): 13 s on 4 vCPUs (AMD EPYC).", "r²SCAN single point (14 atoms, 96 k-points): 8 s on 16 vCPUs (AMD EPYC).", "r²SCAN single point with band energies, 3 runs (14 atoms, 24 k-points): from 12 s (bands at 40 k-points) to 14 s (bands at 60 k-points) on 16 vCPUs (AMD EPYC), summing to 39 s.", "r²SCAN single point with band energies (14 atoms, 24 k-points, bands at 10 k-points): 17 s on 4 vCPUs (AMD EPYC).", "r²SCAN+SOC single point with band energies, 3 runs (14 atoms, 24 k-points): from 43 s (bands at 32 k-points) to 1.7 min (bands at 88 k-points) on 16 vCPUs (Intel Xeon), summing to 3.6 min.", "r²SCAN+SOC single point with band energies, 2 runs (14 atoms, 24 k-points, bands at 123 k-points): 2.6 to 3.7 min each on 16 vCPUs (Intel Xeon).", "BoltzTraP2, band interpolation and Boltzmann transport, 3 runs (14 atoms, 14 bands): from 9 s to 14 s (both of those: 404 irreducible k-points) on 4 vCPUs (AMD EPYC), summing to 32 s.", "BoltzTraP2, band interpolation and search for valleys (14 atoms, 14 bands, 164 irreducible k-points): 3 s on 4 vCPUs (AMD EPYC).", "Together these used 2.9 vCPU-hours."]}}